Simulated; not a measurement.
{"formula": "Na4PdPtH4", "space_group": "P4/mmm", "property": "relaxed structure and formation energy", "method": {"name": "r²SCAN", "program": "our DFT code", "known_error": "On compounds other than oxides and halides in our tests, it missed measured formation enthalpies by 0.06 eV per atom and volumes by 1.6% on average. Its competing phases and elements may have used any of our builds. Put on one zero, their energies agreed within 0.13 meV per atom in nine of ten, but about one magnetic run in fifty ended in another state."}, "notes": ["A learned potential took the relaxation's first steps, and DFT finished it. No distortion of lower symmetry was looked for, except any that an order of spins or orbitals brings, so the crystal may be unstable against one.", "The values with spin–orbit coupling rest on a further run, with no atom moved. All the others leave it out. In our tests on six compounds, our DFT code and VASP differed by 0.01 eV per atom on average in the coupling's effect on the formation energy.", "The hull is built from a list of measured and predicted phases of these elements, in the same method. Most of those were relaxed by a learned potential and then loosely by DFT, which in a few left the potential's cell as it was.", "In our tests the cohesive energies of 22 transition metals missed by 0.4 eV per atom on average, and a compound carries its elements' errors in proportion.", "The states at the Fermi level are averaged over about 0.1 eV.", "The formation energy leaves out zero-point energy, which matters with so much hydrogen.", "A label such as Na1 counts that element's sites, in the structure's order.", "The formation energy is relative to bcc Na, fcc Pd (ferromagnetic in r²SCAN, unlike the real metal; the moments lower that metal by about 10 meV per Pd atom), fcc Pt and H₂ molecules.", "Our list of phases has no other structure of this formula, so none was compared.", "The relaxed crystal is itself among the listed phases, one from the Materials Project."], "values": {"formation_energy_eV_per_atom": -0.349, "energy_above_hull_meV_per_atom": 1, "cohesive_energy_eV_per_atom": 2.69, "band_gap_eV": 0.0, "states_at_fermi_level_per_eV_per_atom": 0.06, "unenhanced_sommerfeld_coefficient_mJ_per_K2_per_mol_of_atoms": 0.14, "density_g_per_cm3": 4.66, "volume_Å3_per_atom": 14.16, "magnetic_order": "none", "formation_energy_with_spin_orbit_eV_per_atom": -0.335, "band_gap_with_spin_orbit_eV": 0.0, "states_at_fermi_level_with_spin_orbit_per_eV_per_atom": 0.06, "dimensions_of_bonding": 3, "is_polar": false, "nearest_neighbours_Å": {"Pt–H": 1.66, "Pd–H": 1.68, "Na–H": 2.33}, "neighbours": {"Na1": "5 H (1 at 2.38 and 4 at 2.53 Å) [NaH₅ square pyramid]", "Na2": "5 H (1 at 2.33 and 4 at 2.53 Å) [NaH₅ square pyramid]", "Pd": "2 H at 1.68 Å (180° apart)", "Pt": "2 H at 1.66 Å (180° apart)", "H1": "1 Pd at 1.68 Å and 5 Na (1 at 2.38 and 4 at 2.53 Å)", "H2": "1 Pt at 1.66 Å and 5 Na (1 at 2.33 and 4 at 2.53 Å)"}, "shortest_distances_of_other_pairs_Å": {"Na–Pt": 2.93, "Na–Pd": 2.97, "Na–Na": 2.99, "Pd–Pd": 3.57, "Pt–Pt": 3.57}, "lowest_mixture_of_other_formulas": [{"formula": "Na2PdH2", "space_group": "I4/mmm", "share_of_atoms": 0.5, "formation_energy_eV_per_atom": -0.32, "structure_is_from": "the Materials Project"}, {"formula": "Na2PtH4", "space_group": "I4/mmm", "share_of_atoms": 0.35, "formation_energy_eV_per_atom": -0.448, "structure_is_from": "the Materials Project"}, {"formula": "NaPt", "space_group": "P6_3/mmc", "share_of_atoms": 0.1, "formation_energy_eV_per_atom": -0.33, "structure_is_from": "Alexandria"}, {"formula": "Na", "share_of_atoms": 0.05}], "energy_above_that_mixture_meV_per_atom": 1}, "structure": {"cell": {"a": 3.57, "c": 11.109}, "sites": [["Na", "2g", 0, 0, 0.3654], ["Na", "2h", 0.5, 0.5, 0.1406], ["Pd", "1a", 0, 0, 0], ["Pt", "1d", 0.5, 0.5, 0.5], ["H", "2g", 0, 0, 0.1516], ["H", "2h", 0.5, 0.5, 0.3506]], "relaxed_in": "r²SCAN", "before_relaxation": {"source": "a calculated one from the Materials Project", "space_group": "P4/mmm", "cell": {"a": 3.639, "c": 11.276}, "sites": [["Na", "2g", 0, 0, 0.3655], ["Na", "2h", 0.5, 0.5, 0.1388], ["Pd", "1a", 0, 0, 0], ["Pt", "1d", 0.5, 0.5, 0.5], ["H", "2g", 0, 0, 0.1507], ["H", "2h", 0.5, 0.5, 0.3516]]}}, "notes_on_the_results": {"notes": ["Through its 5 H, each Na shares edges with 8 Na, and corners with 4 Na (Na–H–Na 173 to 174°). That count leaves out Pd and Pt.", "No moments survive from a start with parallel spins.", "It has no gap, as the valence and conduction bands overlap, by at least 0.34 eV.", "With spin–orbit coupling it has no gap, as the valence and conduction bands overlap by at least 0.42 eV. Without it there is none, as they overlap by at least 0.34 eV. The two overlaps come from different k-points, so a change in them needn't all be the coupling's."]}, "run_times": {"relaxation_and_ground_state": ["The learned potential PET-MAD, first guess at the structure, which DFT may not use (10 atoms): 13 s on 4 vCPUs (Intel Xeon).", "Our DFT code, r²SCAN single point, 4 runs (10 atoms): from 10 s (256 k-points, light settings) to 16 s (588 k-points) on 4 vCPUs (Intel Xeon), summing to 56 s.", "Our DFT code, r²SCAN relaxation (10 atoms, 256 k-points, 6 steps): 30 s on 4 vCPUs (Intel Xeon).", "Our DFT code, r²SCAN single point with band energies, 2 runs (10 atoms, 324 k-points): 7 s (bands at 156 k-points) and 12 s (bands at 480 k-points) on 16 vCPUs (Intel Xeon).", "Our DFT code, r²SCAN single point with band energies (10 atoms, 324 k-points, bands at 16 k-points): 16 s on 4 vCPUs (Intel Xeon).", "Our DFT code, r²SCAN single point with density of states (10 atoms, 128 k-points, 1,024-point k-mesh for the density of states): 24 s on 4 vCPUs (Intel Xeon).", "Our DFT code, r²SCAN+SOC single point with density of states (10 atoms, 128 k-points, 1,024-point k-mesh for the density of states): 19 s on 16 vCPUs (Intel Xeon).", "Our DFT code, r²SCAN+SOC single point with band energies (10 atoms, 128 k-points, bands at 12 k-points): 4 s on 16 vCPUs (Intel Xeon).", "Together these used 20 vCPU-minutes."]}}